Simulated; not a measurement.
{"formula": "MoS2", "space_group": "P6_3/mmc", "property": "point defect", "of": {"defect": "Nb on Mo's site"}, "method": {"name": "DD-RSH-CAM supercell at one k-point, with the atoms held where r²SCAN+rVV10 left them after a search in PBEsol, and corrected for its size", "program": "VASP 6.6.1, with our DFT code for the band gap and the permittivities, and pydefect 0.10.1 for the correction", "known_error": "Four deep acceptors' levels were 0.4 to 1.2 eV deeper than measured."}, "notes": ["Charges from +1 to −1 were calculated, in a supercell of 54 atoms whose images lie 9.5 Å apart. There, at one mean-value k-point, away from Γ, VASP relaxed ten defect structures with PBEsol, and then, with r²SCAN+rVV10, the best at each charge that the defect held. A relaxation stops, often at its first step in the second functional, once it is predicted to gain under 4 meV more in the first or 8 meV in the second, and that gain is counted. One that runs out of steps may have up to 50 meV left. The size correction (after Kumagai and Oba) uses a static permittivity of 4.2 to 13.5 by axis.", "Where Nb has a partly filled d or f shell, its levels are less sure, since its structures and spins come from semilocal functionals, and a hybrid too can misplace such a shell.", "Each charge's spin was chosen at a k-point that splits degenerate levels, and in PBEsol unless another came close there, so a higher one may be the true one. Only the nearest neighbours are listed, so longer bonds may be left out.", "The remaining notes are on the crystal's structure and ground state.", "A crystal with this formula and space group has been made, but this one began from another, predicted structure, and needn't have the same arrangement of atoms.", "The gap in r²SCAN+rVV10 is typically 20 to 30% too narrow, by our tests."], "caution": "Some of these results are doubtful; see the notes after them.", "values": {"host_band_gap_eV": 1.83, "stable_charges": [0, -1], "transition_levels": [{"charges": "0/-1", "above_valence_band_eV": 0.51, "below_conduction_band_eV": 1.32}]}, "structure": {"cell": {"a": 3.171, "c": 13.567}, "sites": [["Mo", "2c", "1/3", "2/3", 0.25], ["S", "4e", 0, 0, 0.1353]], "relaxed_in": "r²SCAN+rVV10", "starting_structure": "a calculated one from the Alexandria database"}, "ground_state": {"method": "r²SCAN+rVV10", "program": "our DFT code", "energy_above_hull_meV_per_atom": 24, "magnetic_order": "none"}, "notes_on_the_results": {"notes": ["The perfect crystal gains by a distortion that a defect or a carrier set off in another calculation, so it is probably unstable at 0 K, and these numbers are for the undistorted form.", "VASP then ran DD-RSH-CAM on three of the defect's structures and on the perfect cell, with the atoms held. Those are the states that were stable in r²SCAN or might become so, with any other spin that lay lowest in PBEsol but that neither of the two could hold, and the hybrid hasn't tested any other charge. The valence-band top is the perfect cell's highest level, moved by r²SCAN's step from its k-point to the true top, and the gap of 1.8 eV is DD-RSH-CAM's by our DFT code. DD-RSH-CAM's share of exact exchange falls from 100% at short range to 10% at long range, which is the inverse of the crystal's electronic permittivity, and is half way between at 0.4 Å. Where a band edge is made of d levels whose shell isn't full, DD-RSH-CAM's gap can be far too wide: by 1 to 3 eV in the monoxides from MnO to NiO (Liu et al., 2020, J. Phys.: Condens. Matter 32, 015502). In our tests it is 0.7 eV too wide in TiO₂, whose shell is empty, and in LiCoO₂, whose cobalt has no moment, it is 6.5 eV where HSE06 gives 4.2.", "A carrier is widely spread in the hybrid. In so small a cell its exchange with itself and the size correction then make its level too deep, so that isn't settled.", "A charge of +1 isn't counted, since its last carriers are probably the band's own, which only so small a cell holds near the defect.", "As the Fermi level rises through the gap, the defect's charge seems to go from +1 to 0, then −1. (+1/0) isn't settled, and came out 0.10 eV above the valence-band top and 1.74 eV below the conduction-band bottom. (0/−1) lies 0.51 eV above the valence-band top and 1.32 eV below the conduction-band bottom.", "Counting from the valence-band top, the study from r²SCAN+rVV10's energies, in HSE06's gap of 1.7 eV, has (0/−1) at 0.44 eV. That puts (0/−1) 1.30 eV below HSE06's conduction-band bottom.", "At a charge of +1, it has 6 S at 2.44 Å, where Mo had 6 S at 2.40 Å. At a charge of 0, with one unpaired electron and 83% of the atoms' spin on seven Mo and one Nb, it has 6 S at 2.45 Å, where Mo had 6 S at 2.40 Å. At a charge of −1, it has 6 S at 2.45 Å, where Mo had 6 S at 2.40 Å.", "At a charge of +1 a carrier has a wide orbital, which in so small a cell gains up to 0.18 eV too much by exchange with itself, so it may be bound that much less.", "The remaining notes are on the crystal's structure and ground state.", "The crystal lies 24 meV per atom above another structure of this formula, a measured one (COD 1531960) in space group P6_3/mmc too but with its atoms arranged differently."]}, "run_times": {"this_property": ["Our DFT code, r²SCAN DFPT permittivity and Born charges with their ground state (6 atoms, 162 k-points, further k-points of its own for the field's response): 18 s on 4 vCPUs (AMD EPYC).", "Our DFT code, RPA@r²SCAN dielectric matrix at one q-point with its ground state (6 atoms, 9 k-points, 1,060 empty bands, 150 eV screening cutoff): 9 s on 16 vCPUs (AMD EPYC).", "Our DFT code, DD-RSH-CAM single point (6 atoms, 162 k-points): 15 s on 16 vCPUs (AMD EPYC).", "Our DFT code, DD-RSH-CAM's screened stand-in single point with band energies (6 atoms, 162 k-points, bands at 1 k-point): 22 s on 16 vCPUs (AMD EPYC).", "Our DFT code, r²SCAN single point, 2 runs (6 atoms): 5 s (98 k-points) and 6 s (432 k-points) on 4 vCPUs (AMD EPYC).", "Our DFT code, r²SCAN single point with band energies, 4 runs (6 atoms): from 4 s (98 k-points, bands at 16 k-points) to 6 s (98 k-points, bands at 67 k-points) on 4 vCPUs (AMD EPYC), summing to 20 s.", "Our DFT code, HSE06 single point with band energies (6 atoms, 162 k-points, bands at 1 k-point): 23 s on 16 vCPUs (AMD EPYC).", "Our DFT code, r²SCAN DFPT Γ-point phonons, permittivity and Born charges with their ground state (6 atoms, 162 k-points, further k-points of its own for the field's response): 35 s on 4 vCPUs (AMD EPYC).", "pydefect, finite-size charge corrections, 12 runs: 2 to 3 s each on 4 vCPUs, summing to 25 s.", "Its runs, timed or not, include those on the perfect crystal, and the semilocal search for the defect's structures."]}}